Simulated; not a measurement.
{"material": "amorphous Sr₀.₉Hf₀.₁O₁.₁ on Si", "family": "amorphous insulators on silicon, germanium and other cubic channels", "design": {"channel": "Si", "host": "Sr", "guest": "Hf", "share": 0.1, "nitrogen": 0}, "what": "one periodic stack of amorphous Sr₀.₉Hf₀.₁O₁.₁ and Si(001), with two interfaces", "formula": "Hf5Sr47O73Si88", "method": "A stack is periodic, with two abrupt interfaces on Si(001), and has no native oxide, interlayer, hydrogen or fixed charge. The insulator has just enough extra anions to take the electrons of the faces' cut bonds. The insulator was melted and quenched between the faces by the learned potential PET-MAD, with every mass set to 25 u, under restraints that keep the channel whole, its back bonds free of anions, the anions apart and the film unpolarised. Then r²SCAN relaxed it for up to about eight steps at one k-point, with the channel's inner planes held, and lined up the two sides by the potentials at their atoms. The insulator's edges are medians over 6 cells of the glass alone, which PET-MAD quenched and r²SCAN relaxed. They are from PBE0 with 1/ε∞ of exact exchange, in one snapshot of PET-MAD's zero-point and 300 K vibrations. The channel's edges are HSE06's at r²SCAN's lattice, with the valence edge raised as spin–orbit coupling raises r²SCAN's. The code is our DFT code, but for the channel's lattice and spin–orbit shift and the glass's ε∞, which are VASP's.", "check_against_measurements": {"summary": "This method failed its check, against internal photoemission from one group on 12 channels and photoemission from seven groups on silicon. Between channels, a change in the insulator's conduction edge over the channel's valence edge was 0.68 eV off (root mean square), where 0.5 was allowed and predicting no change gives 0.70. A change of insulator was 0.69 eV off for electrons, against 0.64, and 0.87 for holes, against 0.92. Without silica, both were about twice as far off as predicting no change. Against internal photoemission, the conduction edges of insulators other than silica lay 0.5 eV too low on silicon, on average, and 0.5 eV too high on germanium. Barriers for holes were 0.7 eV too high on average, and Al₂O₃'s and HfO₂'s on silicon 0.9 to 2.3 eV too high. Nine of the alloy channels weren't compared, SiGe among them. The channel's gap, which the barrier for electrons subtracts, is unchecked, as are the density, the permittivity and the bonds.", "properties": {}}, "caveats": ["The potential feels no long-range field, and it sets where the ions near the interface end up, and so the interface's dipole. Melting eight pairs again in r²SCAN moved their mean barriers by up to 0.7 eV, and the standard errors leave that out.", "A stack has a gap if r²SCAN gives it over 0.3 eV at its one k-point. The others are averaged in, and the mean is unsound if they are the majority.", "By our own rule, a cell is partly crystallised if its cations' strongest Bragg peak is over half a perfect crystal's. Glassy ones have 0.15 to 0.4 of it, and some lie between.", "The hybrid's gaps of these glasses can miss those of real films by about 2 eV either way. Silica's is 9.9 eV against a measured 8.9 (Afanas'ev and Stesmans, 2000)."], "this_stack": {"electron_barrier_ev": 0.627, "hole_barrier_ev": 2.603, "r2scan_gap_at_one_k_point_ev": 1.162}, "mean_of_all_stacks": {"electron_barrier_ev": 0.832, "hole_barrier_ev": 2.399, "percent_with_a_gap": 80.0}, "partly_crystallised": false, "strongest_bragg_peak_of_the_cations": 0.183, "mean_atom_of_the_channel_faces": {"bonds_to_insulator_anions": 2.0, "bonds_to_insulator_cations": 0.0, "bonds_along_the_face": 0.0, "share_with_under_four_bonds": 0.0}, "largest_force_left_ev_angstrom": 0.153, "quench_ps": 14.4, "structure_from_learned_potential": {"lattice_angstrom": [[10.88, 0.0, 0.0], [0.0, 10.88, 0.0], [0.0, 0.0, 34.475]], "sites_fractional": [["Si", 0.0069, 0.0202, 0.3859], ["Si", 0.2183, 0.2174, 0.3985], ["Si", 0.975, 0.482, 0.3955], ["Si", 0.2797, 0.7735, 0.3958], ["Si", 0.4827, 0.9886, 0.3958], ["Si", 0.771, 0.2712, 0.3955], ["Si", 0.5184, 0.5231, 0.3909], ["Si", 0.7348, 0.7265, 0.4008], ["Si", 0.1248, 0.3739, 0.3578], ["Si", 0.3694, 0.1252, 0.3569], ["Si", 0.1304, 0.874, 0.3547], ["Si", 0.3769, 0.632, 0.3534], ["Si", 0.6261, 0.3747, 0.3557], ["Si", 0.8726, 0.1382, 0.3509], ["Si", 0.6317, 0.8771, 0.3599], ["Si", 0.8728, 0.6267, 0.3564], ["Si", 0.0044, 0.2567, 0.3142], ["Si", 0.2519, 0.0009, 0.3151], ["Si", 0.0007, 0.7488, 0.3165], ["Si", 0.2492, 0.5003, 0.3168], ["Si", 0.4981, 0.2494, 0.3171], ["Si", 0.7488, 0.0004, 0.3165], ["Si", 0.5066, 0.7571, 0.3161], ["Si", 0.7503, 0.5004, 0.3157], ["Si", 0.125, 0.125, 0.2761], ["Si", 0.375, 0.375, 0.2761], ["Si", 0.125, 0.625, 0.2761], ["Si", 0.375, 0.875, 0.2761], ["Si", 0.625, 0.125, 0.2761], ["Si", 0.875, 0.375, 0.2761], ["Si", 0.625, 0.625, 0.2761], ["Si", 0.875, 0.875, 0.2761], ["Si", 0.0, 0.0, 0.2367], ["Si", 0.25, 0.25, 0.2367], ["Si", 0.0, 0.5, 0.2367], ["Si", 0.25, 0.75, 0.2367], ["Si", 0.5, 0.0, 0.2367], ["Si", 0.75, 0.25, 0.2367], ["Si", 0.5, 0.5, 0.2367], ["Si", 0.75, 0.75, 0.2367], ["Si", 0.125, 0.375, 0.1972], ["Si", 0.375, 0.125, 0.1972], ["Si", 0.125, 0.875, 0.1972], ["Si", 0.375, 0.625, 0.1972], ["Si", 0.625, 0.375, 0.1972], ["Si", 0.875, 0.125, 0.1972], ["Si", 0.625, 0.875, 0.1972], ["Si", 0.875, 0.625, 0.1972], ["Si", 0.0, 0.25, 0.1578], ["Si", 0.25, 0.0, 0.1578], ["Si", 0.0, 0.75, 0.1578], ["Si", 0.25, 0.5, 0.1578], ["Si", 0.5, 0.25, 0.1578], ["Si", 0.75, 0.0, 0.1578], ["Si", 0.5, 0.75, 0.1578], ["Si", 0.75, 0.5, 0.1578], ["Si", 0.125, 0.125, 0.1183], ["Si", 0.375, 0.375, 0.1183], ["Si", 0.125, 0.625, 0.1183], ["Si", 0.375, 0.875, 0.1183], ["Si", 0.625, 0.125, 0.1183], ["Si", 0.875, 0.375, 0.1183], ["Si", 0.625, 0.625, 0.1183], ["Si", 0.875, 0.875, 0.1183], ["Si", 0.0036, 0.9981, 0.0788], ["Si", 0.2499, 0.2496, 0.0795], ["Si", 0.0016, 0.4992, 0.0774], ["Si", 0.2499, 0.7514, 0.0776], ["Si", 0.5023, 0.9983, 0.0782], ["Si", 0.7552, 0.2472, 0.078], ["Si", 0.5013, 0.5013, 0.0795], ["Si", 0.7529, 0.7503, 0.0782], ["Si", 0.13, 0.374, 0.0381], ["Si", 0.3742, 0.124, 0.0404], ["Si", 0.1305, 0.8807, 0.0371], ["Si", 0.3803, 0.6287, 0.0391], ["Si", 0.6329, 0.3802, 0.041], ["Si", 0.8847, 0.1232, 0.0381], ["Si", 0.6349, 0.8817, 0.0379], ["Si", 0.8825, 0.6296, 0.0375], ["Si", 0.0297, 0.2252, 0.998], ["Si", 0.2404, 0.0223, 0.9962], ["Si", 0.989, 0.7762, 0.9969], ["Si", 0.2792, 0.4807, 0.0003], ["Si", 0.4876, 0.2691, 0.0061], ["Si", 0.7822, 0.9843, 0.9964], ["Si", 0.5277, 0.7363, 0.001], ["Si", 0.7349, 0.5234, 0.9997], ["O", 0.2439, 0.7602, 0.8685], ["O", 0.8786, 0.8726, 0.9856], ["O", 0.9558, 0.8748, 0.6689], ["O", 0.0301, 0.5392, 0.4356], ["Sr", 0.3061, 0.6179, 0.6732], ["O", 0.2199, 0.2743, 0.74], ["Sr", 0.2215, 0.1472, 0.5044], ["Sr", 0.6753, 0.8991, 0.5306], ["O", 0.5446, 0.7202, 0.799], ["O", 0.0775, 0.6731, 0.7098], ["O", 0.7306, 0.5916, 0.8546], ["O", 0.5476, 0.9364, 0.5947], ["O", 0.9923, 0.2032, 0.6081], ["O", 0.0629, 0.921, 0.7483], ["Sr", 0.7405, 0.7831, 0.8248], ["O", 0.0405, 0.5436, 0.8818], ["Sr", 0.0214, 0.6423, 0.6343], ["Sr", 0.3765, 0.8751, 0.4873], ["O", 0.787, 0.6561, 0.6475], ["O", 0.9755, 0.2759, 0.9577], ["O", 0.7287, 0.2076, 0.4353], ["O", 0.1976, 0.7881, 0.6392], ["O", 0.622, 0.8733, 0.8779], ["Sr", 0.6093, 0.0863, 0.7529], ["Sr", 0.8857, 0.448, 0.8459], ["O", 0.4466, 0.0223, 0.795], ["O", 0.1058, 0.1174, 0.4076], ["Sr", 0.8826, 0.033, 0.7168], ["Hf", 0.1264, 0.857, 0.694], ["Sr", 0.5338, 0.7538, 0.7327], ["Sr", 0.7509, 0.2626, 0.9373], ["O", 0.2891, 0.9527, 0.5566], ["O", 0.0639, 0.9315, 0.4948], ["Sr", 0.5011, 0.3862, 0.5602], ["O", 0.1845, 0.0299, 0.6818], ["O", 0.7707, 0.2172, 0.7022], ["Sr", 0.7452, 0.8697, 0.6335], ["O", 0.3531, 0.1032, 0.6253], ["O", 0.8739, 0.3769, 0.4098], ["Sr", 0.432, 0.202, 0.8332], ["Sr", 0.418, 0.3742, 0.7414], ["O", 0.6684, 0.5692, 0.7155], ["O", 0.5434, 0.3263, 0.4946], ["O", 0.5564, 0.1779, 0.8867], ["O", 0.2991, 0.9698, 0.9569], ["O", 0.4528, 0.1469, 0.7066], ["O", 0.4829, 0.0583, 0.5137], ["O", 0.7597, 0.4514, 0.5267], ["Sr", 0.0238, 0.7658, 0.8815], ["O", 0.9439, 0.413, 0.7764], ["O", 0.8731, 0.2508, 0.8776], ["O", 0.7789, 0.481, 0.957], ["O", 0.3816, 0.8791, 0.4089], ["Sr", 0.9107, 0.3243, 0.6574], ["O", 0.3839, 0.3734, 0.9917], ["Hf", 0.99, 0.9667, 0.807], ["Sr", 0.9282, 0.1071, 0.4725], ["Sr", 0.2482, 0.5319, 0.8601], ["Sr", 0.7482, 0.3839, 0.7481], ["O", 0.3021, 0.8138, 0.7204], ["O", 0.521, 0.0464, 0.4369], ["Sr", 0.6265, 0.6548, 0.9133], ["Sr", 0.7463, 0.0768, 0.8604], ["Sr", 0.5282, 0.0055, 0.9347], ["O", 0.2351, 0.7201, 0.4374], ["O", 0.5617, 0.5747, 0.5968], ["Sr", 0.4072, 0.3385, 0.9187], ["Sr", 0.7791, 0.5955, 0.5771], ["Sr", 0.1444, 0.0249, 0.6126], ["O", 0.9545, 0.9768, 0.8644], ["O", 0.1288, 0.0859, 0.8105], ["O", 0.6259, 0.6209, 0.405], ["O", 0.2486, 0.2961, 0.8671], ["O", 0.7246, 0.4084, 0.6327], ["O", 0.8246, 0.0235, 0.7897], ["O", 0.4602, 0.484, 0.4316], ["O", 0.5389, 0.2184, 0.9657], ["O", 0.981, 0.781, 0.8115], ["O", 0.135, 0.125, 0.9828], ["Sr", 0.0097, 0.7824, 0.4454], ["O", 0.6285, 0.6274, 0.9897], ["Sr", 0.2656, 0.2435, 0.6715], ["Sr", 0.9545, 0.4633, 0.5002], ["O", 0.4595, 0.5277, 0.8879], ["Sr", 0.7961, 0.247, 0.5621], ["Hf", 0.5952, 0.1655, 0.4791], ["O", 0.5714, 0.3181, 0.7867], ["Sr", 0.435, 0.855, 0.8402], ["O", 0.4879, 0.7826, 0.9584], ["Hf", 0.6157, 0.5561, 0.6551], ["Sr", 0.0639, 0.1572, 0.8938], ["Sr", 0.1257, 0.3552, 0.5783], ["Sr", 0.252, 0.4874, 0.442], ["O", 0.7843, 0.7374, 0.4447], ["Sr", 0.1283, 0.3007, 0.8042], ["O", 0.0475, 0.7273, 0.9567], ["O", 0.0311, 0.5762, 0.5623], ["Sr", 0.4342, 0.7508, 0.5843], ["O", 0.2594, 0.5144, 0.783], ["O", 0.5174, 0.7374, 0.5159], ["Sr", 0.8438, 0.7163, 0.7138], ["O", 0.7409, 0.1066, 0.5095], ["Sr", 0.5499, 0.5197, 0.8252], ["Sr", 0.0121, 0.4987, 0.9469], ["Sr", 0.5877, 0.2412, 0.6558], ["Hf", 0.4353, 0.0827, 0.5737], ["Sr", 0.0491, 0.8106, 0.5501], ["O", 0.5812, 0.2011, 0.5848], ["O", 0.2376, 0.5234, 0.9575], ["Sr", 0.0991, 0.4624, 0.7313], ["O", 0.3181, 0.2435, 0.5588], ["O", 0.034, 0.2697, 0.5156], ["Sr", 0.2767, 0.7462, 0.9393], ["O", 0.2575, 0.2647, 0.4407], ["O", 0.6956, 0.8998, 0.7112], ["O", 0.8397, 0.819, 0.5703], ["O", 0.4664, 0.4381, 0.6725], ["O", 0.924, 0.9602, 0.419], ["Sr", 0.1751, 0.7245, 0.7789], ["Sr", 0.4175, 0.948, 0.668], ["Sr", 0.2662, 0.0539, 0.7525], ["O", 0.7381, 0.0438, 0.9564], ["O", 0.5017, 0.7147, 0.6607], ["O", 0.1207, 0.4417, 0.6557], ["Sr", 0.6164, 0.5535, 0.4798]]}, "structure_after_r2scan": {"lattice_angstrom": [[10.88, 0.0, 0.0], [0.0, 10.88, 0.0], [0.0, 0.0, 34.475]], "sites_fractional": [["Si", 0.0109, 0.0216, 0.3894], ["Si", 0.2175, 0.2239, 0.3945], ["Si", 0.9693, 0.4786, 0.3949], ["Si", 0.2736, 0.7797, 0.3936], ["Si", 0.4766, 0.9871, 0.3939], ["Si", 0.7603, 0.2738, 0.3971], ["Si", 0.5173, 0.5209, 0.3896], ["Si", 0.723, 0.7279, 0.4019], ["Si", 0.1169, 0.3736, 0.3553], ["Si", 0.3686, 0.1273, 0.3555], ["Si", 0.1255, 0.8779, 0.3538], ["Si", 0.3748, 0.6337, 0.3532], ["Si", 0.6255, 0.3756, 0.3542], ["Si", 0.8671, 0.133, 0.3551], ["Si", 0.625, 0.8746, 0.3593], ["Si", 0.8678, 0.6291, 0.3579], ["Si", 0.9958, 0.2497, 0.3147], ["Si", 0.251, 0.0011, 0.3145], ["Si", 0.9986, 0.7478, 0.3166], ["Si", 0.2479, 0.5, 0.3163], ["Si", 0.4984, 0.2493, 0.316], ["Si", 0.7477, 0.9986, 0.3171], ["Si", 0.5048, 0.7553, 0.3153], ["Si", 0.751, 0.5013, 0.3155], ["Si", 0.125, 0.125, 0.2761], ["Si", 0.375, 0.375, 0.2761], ["Si", 0.125, 0.625, 0.2761], ["Si", 0.375, 0.875, 0.2761], ["Si", 0.625, 0.125, 0.2761], ["Si", 0.875, 0.375, 0.2761], ["Si", 0.625, 0.625, 0.2761], ["Si", 0.875, 0.875, 0.2761], ["Si", 0.0, 0.0, 0.2367], ["Si", 0.25, 0.25, 0.2367], ["Si", 0.0, 0.5, 0.2367], ["Si", 0.25, 0.75, 0.2367], ["Si", 0.5, 0.0, 0.2367], ["Si", 0.75, 0.25, 0.2367], ["Si", 0.5, 0.5, 0.2367], ["Si", 0.75, 0.75, 0.2367], ["Si", 0.125, 0.375, 0.1972], ["Si", 0.375, 0.125, 0.1972], ["Si", 0.125, 0.875, 0.1972], ["Si", 0.375, 0.625, 0.1972], ["Si", 0.625, 0.375, 0.1972], ["Si", 0.875, 0.125, 0.1972], ["Si", 0.625, 0.875, 0.1972], ["Si", 0.875, 0.625, 0.1972], ["Si", 0.0, 0.25, 0.1578], ["Si", 0.25, 0.0, 0.1578], ["Si", 0.0, 0.75, 0.1578], ["Si", 0.25, 0.5, 0.1578], ["Si", 0.5, 0.25, 0.1578], ["Si", 0.75, 0.0, 0.1578], ["Si", 0.5, 0.75, 0.1578], ["Si", 0.75, 0.5, 0.1578], ["Si", 0.125, 0.125, 0.1183], ["Si", 0.375, 0.375, 0.1183], ["Si", 0.125, 0.625, 0.1183], ["Si", 0.375, 0.875, 0.1183], ["Si", 0.625, 0.125, 0.1183], ["Si", 0.875, 0.375, 0.1183], ["Si", 0.625, 0.625, 0.1183], ["Si", 0.875, 0.875, 0.1183], ["Si", 0.0024, 0.9977, 0.0788], ["Si", 0.2496, 0.2489, 0.0797], ["Si", 0.0014, 0.4985, 0.0778], ["Si", 0.2498, 0.7499, 0.0779], ["Si", 0.5021, 0.9977, 0.0785], ["Si", 0.7542, 0.2471, 0.0784], ["Si", 0.5012, 0.4998, 0.0797], ["Si", 0.7512, 0.7503, 0.0785], ["Si", 0.1265, 0.3709, 0.0385], ["Si", 0.373, 0.1218, 0.041], ["Si", 0.1278, 0.8764, 0.0376], ["Si", 0.3765, 0.6237, 0.0394], ["Si", 0.6299, 0.3763, 0.041], ["Si", 0.8791, 0.1206, 0.0384], ["Si", 0.6302, 0.8785, 0.0378], ["Si", 0.8785, 0.6264, 0.0385], ["Si", 0.0254, 0.2211, 0.9991], ["Si", 0.2372, 0.0197, 0.9979], ["Si", 0.9827, 0.7717, 0.9984], ["Si", 0.276, 0.4743, 0.0006], ["Si", 0.4848, 0.2651, 0.0057], ["Si", 0.777, 0.9805, 0.9967], ["Si", 0.5233, 0.73, 0.0016], ["Si", 0.7316, 0.5202, 0.0006], ["O", 0.2313, 0.7404, 0.8751], ["O", 0.8769, 0.872, 0.9864], ["O", 0.9077, 0.8455, 0.6699], ["O", 0.0229, 0.5303, 0.4362], ["Sr", 0.2707, 0.5867, 0.6674], ["O", 0.1934, 0.2435, 0.7359], ["Sr", 0.2746, 0.1845, 0.4972], ["Sr", 0.6619, 0.8472, 0.5154], ["O", 0.5179, 0.6795, 0.8012], ["O", 0.0325, 0.6374, 0.706], ["O", 0.717, 0.5703, 0.8553], ["O", 0.554, 0.8922, 0.5847], ["O", 0.9624, 0.1539, 0.6002], ["O", 0.0313, 0.8915, 0.7448], ["Sr", 0.7152, 0.7596, 0.8226], ["O", 0.0286, 0.5284, 0.8824], ["Sr", 0.9778, 0.5821, 0.6363], ["Sr", 0.3246, 0.8458, 0.4911], ["O", 0.7495, 0.6231, 0.6454], ["O", 0.9701, 0.2684, 0.9582], ["O", 0.7033, 0.235, 0.4385], ["O", 0.1364, 0.7448, 0.6329], ["O", 0.6055, 0.85, 0.8768], ["Sr", 0.5698, 0.0487, 0.7556], ["Sr", 0.8754, 0.4326, 0.846], ["O", 0.4031, 0.9828, 0.7938], ["O", 0.1156, 0.1178, 0.4071], ["Sr", 0.8337, 0.9849, 0.72], ["Hf", 0.0845, 0.8256, 0.6878], ["Sr", 0.4904, 0.7023, 0.7347], ["Sr", 0.7462, 0.2568, 0.9398], ["O", 0.2986, 0.8993, 0.5606], ["O", 0.0713, 0.8633, 0.5012], ["Sr", 0.478, 0.3416, 0.5663], ["O", 0.1608, 0.9897, 0.6747], ["O", 0.7409, 0.1734, 0.702], ["Sr", 0.7344, 0.8338, 0.6228], ["O", 0.3628, 0.0552, 0.625], ["O", 0.8694, 0.374, 0.4104], ["Sr", 0.3947, 0.1652, 0.832], ["Sr", 0.3896, 0.3465, 0.7396], ["O", 0.6289, 0.5241, 0.7145], ["O", 0.4906, 0.2897, 0.4973], ["O", 0.5242, 0.1482, 0.8845], ["O", 0.2952, 0.9681, 0.9583], ["O", 0.4232, 0.1101, 0.7072], ["O", 0.4607, 0.0336, 0.51], ["O", 0.7343, 0.3963, 0.5244], ["Sr", 0.0101, 0.7504, 0.8828], ["O", 0.9163, 0.3846, 0.7755], ["O", 0.8521, 0.2365, 0.8784], ["O", 0.7752, 0.4752, 0.9581], ["O", 0.3731, 0.8841, 0.4092], ["Sr", 0.8876, 0.2591, 0.655], ["O", 0.381, 0.3684, 0.9908], ["Hf", 0.9666, 0.9438, 0.8074], ["Sr", 0.9513, 0.0529, 0.4877], ["Sr", 0.2353, 0.5172, 0.861], ["Sr", 0.7206, 0.3411, 0.7474], ["O", 0.2605, 0.7696, 0.714], ["O", 0.527, 0.0469, 0.4334], ["Sr", 0.6082, 0.6359, 0.9128], ["Sr", 0.7267, 0.0564, 0.8626], ["Sr", 0.5188, 0.9912, 0.9358], ["O", 0.2231, 0.722, 0.4339], ["O", 0.5396, 0.5321, 0.5951], ["Sr", 0.3894, 0.3105, 0.9178], ["Sr", 0.7559, 0.5434, 0.5743], ["Sr", 0.1483, 0.994, 0.6032], ["O", 0.9394, 0.9617, 0.8645], ["O", 0.103, 0.0656, 0.807], ["O", 0.6223, 0.6153, 0.4079], ["O", 0.2238, 0.2769, 0.8657], ["O", 0.7038, 0.3691, 0.6341], ["O", 0.7953, 0.9908, 0.7927], ["O", 0.4557, 0.465, 0.4278], ["O", 0.5347, 0.211, 0.9654], ["O", 0.9631, 0.7599, 0.813], ["O", 0.1323, 0.1224, 0.9848], ["Sr", 0.9989, 0.761, 0.4445], ["O", 0.6261, 0.6238, 0.99], ["Sr", 0.2509, 0.2057, 0.6672], ["Sr", 0.925, 0.407, 0.4906], ["O", 0.4475, 0.4966, 0.8873], ["Sr", 0.7724, 0.2047, 0.5621], ["Hf", 0.5864, 0.147, 0.4786], ["O", 0.5388, 0.2794, 0.7857], ["Sr", 0.4113, 0.8235, 0.8414], ["O", 0.4787, 0.7725, 0.959], ["Hf", 0.5854, 0.5172, 0.6535], ["Sr", 0.0441, 0.145, 0.8941], ["Sr", 0.0952, 0.3151, 0.5748], ["Sr", 0.2468, 0.4982, 0.4326], ["O", 0.7676, 0.7574, 0.4456], ["Sr", 0.1079, 0.2815, 0.802], ["O", 0.0367, 0.719, 0.9579], ["O", 0.9916, 0.5194, 0.563], ["Sr", 0.4283, 0.7147, 0.5801], ["O", 0.2274, 0.4846, 0.7785], ["O", 0.4865, 0.6951, 0.5117], ["Sr", 0.7976, 0.6817, 0.7111], ["O", 0.7298, 0.0728, 0.5067], ["Sr", 0.5428, 0.4797, 0.8269], ["Sr", 0.0053, 0.4911, 0.9483], ["Sr", 0.5619, 0.1986, 0.6563], ["Hf", 0.4381, 0.0308, 0.5723], ["Sr", 0.0291, 0.7403, 0.5555], ["O", 0.5735, 0.1574, 0.5855], ["O", 0.2293, 0.5172, 0.9583], ["Sr", 0.0668, 0.4245, 0.7271], ["O", 0.2951, 0.2122, 0.5653], ["O", 0.0471, 0.2411, 0.5095], ["Sr", 0.2625, 0.7423, 0.9442], ["O", 0.2605, 0.2814, 0.435], ["O", 0.6464, 0.8554, 0.7192], ["O", 0.8127, 0.7624, 0.5622], ["O", 0.4327, 0.3959, 0.6677], ["O", 0.9432, 0.9618, 0.4259], ["Sr", 0.1315, 0.6904, 0.7713], ["Sr", 0.3974, 0.9067, 0.6721], ["Sr", 0.2291, 0.0239, 0.7488], ["O", 0.732, 0.0358, 0.9559], ["O", 0.4681, 0.6736, 0.6588], ["O", 0.0808, 0.3903, 0.6547], ["Sr", 0.5813, 0.5034, 0.4821]]}, "definitions": "The barrier for holes is the channel's valence edge less the insulator's, and that for electrons is the insulator's conduction edge less the channel's. By our own rule, the glass's valence edge passes over one filled level for every 20 anions, which in oxides usually puts it 0.2 to 0.7 eV under the highest, and with nitrogen can put it further. Its conduction edge passes over up to as many empty levels that are spread over fewer than ten atoms.", "run_times": ["r²SCAN and HSE06 on the channel's crystal in our DFT code (8 atoms): 26 s on 16 vCPUs (Intel Xeon).", "melt, quench and vibrations of the glass with PET-MAD, 6 runs (101 atoms): 1,676 to 2,300 s each on 4 vCPUs (AMD EPYC).", "r²SCAN relaxation of the glass in our DFT code, 6 runs (101 atoms): 177 to 841 s each on 16 vCPUs (AMD EPYC, Intel Xeon).", "levels of the glass in our DFT code, once with HSE06 and twice with dielectric-dependent PBE0, 6 runs (101 atoms): 343 to 784 s each on 16 vCPUs (AMD EPYC).", "melt and quench of the insulator on the channel with PET-MAD, 10 runs (213 atoms): 531 to 1,423 s each on 16 vCPUs (AMD EPYC, Intel Xeon).", "r²SCAN relaxation of the stack in our DFT code, 10 runs (213 atoms): 207 to 408 s each on 16 vCPUs (AMD EPYC, Intel Xeon)."]}